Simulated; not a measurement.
{"formula": "SrPt4Ag", "space_group": "F-43m", "property": "relaxed structure and formation energy", "method": {"name": "r²SCAN", "program": "our DFT code", "known_error": "On alloys and other crystals with few anions or none in our tests, it missed measured formation enthalpies by 0.05 eV per atom and volumes by 1.5% on average. Its competing phases and elements may have used any of our builds. Put on one zero, their energies agreed within 0.13 meV per atom in nine of ten, but about one magnetic run in fifty ended in another state."}, "notes": ["A learned potential took the relaxation's first steps, and DFT finished it. No distortion of lower symmetry was looked for, except any that an order of spins or orbitals brings, so the crystal may be unstable against one.", "The values with spin–orbit coupling rest on a further run, with no atom moved. All the others leave it out. In our tests on six compounds, our DFT code and VASP differed by 0.01 eV per atom on average in the coupling's effect on the formation energy.", "The hull is built from a list of measured and predicted phases of these elements, in the same method. Most of those were relaxed by a learned potential and then loosely by DFT, which in a few left the potential's cell as it was.", "In our tests the cohesive energies of 22 transition metals missed by 0.4 eV per atom on average, and a compound carries its elements' errors in proportion.", "The states at the Fermi level are averaged over about 0.1 eV.", "The formation energy is relative to fcc Sr (ferromagnetic in r²SCAN, unlike the real metal; the moments lower that metal by about 8 meV per Sr atom), fcc Pt and fcc Ag.", "Our list of phases has no other structure of this formula, so none was compared."], "values": {"formation_energy_eV_per_atom": -0.543, "energy_above_hull_meV_per_atom": 20, "cohesive_energy_eV_per_atom": 5.11, "band_gap_eV": 0.0, "states_at_fermi_level_per_eV_per_atom": 0.48, "unenhanced_sommerfeld_coefficient_mJ_per_K2_per_mol_of_atoms": 1.13, "density_g_per_cm3": 14.6, "volume_Å3_per_atom": 18.49, "magnetic_order": "none", "formation_energy_with_spin_orbit_eV_per_atom": -0.516, "band_gap_with_spin_orbit_eV": 0.0, "states_at_fermi_level_with_spin_orbit_per_eV_per_atom": 0.41, "dimensions_of_bonding": 3, "is_polar": false, "nearest_neighbours_Å": {"Pt–Pt": 2.69, "Pt–Ag": 3.16, "Sr–Pt": 3.16}, "neighbours": {"Sr": "12 Pt at 3.16 Å and 4 Ag at 3.30 Å", "Pt": "6 Pt (3 at 2.69 and 3 at 2.70 Å), 3 Ag at 3.16 Å and 3 Sr at 3.16 Å [icosahedron]", "Ag": "12 Pt at 3.16 Å and 4 Sr at 3.30 Å"}, "lowest_mixture_of_other_formulas": [{"formula": "Sr2Pt7", "space_group": "R-3m", "share_of_atoms": 0.5, "formation_energy_eV_per_atom": -0.725, "structure_is_from": "Alexandria"}, {"formula": "SrPt5", "space_group": "P6/mmm", "share_of_atoms": 0.333, "formation_energy_eV_per_atom": -0.601, "structure_is_from": "the Materials Project"}, {"formula": "Ag", "share_of_atoms": 0.167}], "energy_above_that_mixture_meV_per_atom": 20}, "structure": {"cell": {"a": 7.628}, "sites": [["Sr", "4a", 0, 0, 0], ["Pt", "16e", 0.6246, 0.6246, 0.6246], ["Ag", "4c", 0.25, 0.25, 0.25]], "relaxed_in": "r²SCAN", "before_relaxation": {"source": "a calculated one from the Alexandria database", "space_group": "F-43m", "cell": {"a": 7.688}, "sites": [["Sr", "4a", 0, 0, 0], ["Pt", "16e", 0.6247, 0.6247, 0.6247], ["Ag", "4c", 0.25, 0.25, 0.25]]}}, "notes_on_the_results": {"notes": ["No lower state came from starting with parallel spins."]}, "run_times": {"relaxation_and_ground_state": ["The learned potential PET-MAD, first guess at the structure, which DFT may not use (6 atoms): 13 s on 4 vCPUs (AMD EPYC).", "Our DFT code, r²SCAN single point, 5 runs (6 atoms): from 7 s (7×7×7 k-mesh, light settings) to 10 s (9×9×9 k-mesh) on 4 vCPUs (AMD EPYC), summing to 43 s.", "Our DFT code, r²SCAN relaxation (6 atoms, 7×7×7 k-mesh, 4 steps): 12 s on 4 vCPUs (AMD EPYC).", "Our DFT code, r²SCAN single point with band energies (6 atoms, 432 k-points, bands at 72 k-points): 14 s on 4 vCPUs (AMD EPYC).", "Our DFT code, r²SCAN single point with density of states (6 atoms, 6×6×6 k-mesh, 12×12×12 k-mesh for the density of states): 17 s on 4 vCPUs (AMD EPYC).", "Our DFT code, r²SCAN+SOC single point with density of states (6 atoms, 6×6×6 k-mesh, 12×12×12 k-mesh for the density of states): 13 s on 16 vCPUs (AMD EPYC).", "Together these used 10 vCPU-minutes."]}}